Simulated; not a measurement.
{"formula": "Ta10Ge6C", "space_group": "P-31m", "property": "electric field gradients and quadrupole couplings", "method": {"name": "r²SCAN", "program": "dft", "known_error": "In our tests on 74 crystals, 83 quadrupole couplings of various elements lay typically 10% from the measured ones, and within 25% four times in five, though small ones can be far off."}, "notes": ["The gradients are for atoms at rest. Vzz is the tensor's principal value of largest size. A coupling is the size of eQVzz/h, for the isotope's tabulated quadrupole moment Q (Stone, IAEA, INDC(NDS)-0833, 2021). A site's number counts its element's sites in the structure's order.", "Spin–orbit coupling is left out, which can move the gradients at and beside Ta. In our tests it moved some heavy elements' by next to nothing, and Bi's in Bi₂Se₃ by over half."], "caution": "Some of these results are doubtful; see the notes after them.", "structure": {"cell": {"a": 7.633, "c": 5.281}, "sites": [["Ta", "2c", "1/3", "2/3", 0], ["Ta", "2d", "1/3", "2/3", 0.5], ["Ta", "6k", 0.2384, 0, 0.2459], ["Ge", "6k", 0.399, 0, 0.7445], ["C", "1a", 0, 0, 0]], "relaxed_in": "r²SCAN", "starting_structure": "a guess, made by putting other elements into another crystal's structure, and relaxing or resizing it with learned potentials"}, "values": {"sites": {"Ta1": {"Vzz_1e21_V_per_m2": -20.4, "asymmetry": 0.0, "isotope": "181Ta", "quadrupole_coupling_size_MHz": 1562, "highest_NQR_line_MHz": 335}, "Ta2": {"Vzz_1e21_V_per_m2": -15.4, "asymmetry": 0.0, "isotope": "181Ta", "quadrupole_coupling_size_MHz": 1184, "highest_NQR_line_MHz": 254}, "Ta3": {"Vzz_1e21_V_per_m2": 11.1, "asymmetry": 0.84, "isotope": "181Ta", "quadrupole_coupling_size_MHz": 850, "highest_NQR_line_MHz": 168}, "Ge": {"Vzz_1e21_V_per_m2": 9.25, "asymmetry": 0.84, "Vzz_axis": "along c", "isotope": "73Ge", "quadrupole_coupling_size_MHz": 43.9, "highest_NQR_line_MHz": 6.87}, "C": {"Vzz_1e21_V_per_m2": -0.12, "asymmetry": 0.0}}}, "ground_state": {"method": "r²SCAN", "program": "dft", "energy_above_hull_meV_per_atom": 0, "magnetic_order": "none"}, "notes_on_the_results": {"notes": ["By Löwdin's projections, Ge's p orbital along the axis of Vzz holds 0.96 electrons, and the two across it 1.07 each on average. These counts move charge from anions to cations, so they compare only between sites with like neighbours, and to about 0.03 electron. In our tests an imbalance of under 0.2 electron followed the gradient poorly.", "At Ta1, Ta2, Ta3 and C, a coarser mesh of k-points may change the gradient by up to a quarter, or by 0.04 × 10²¹ V/m² where it is small.", "Where the asymmetry is near 1, Vzz's sign and axis say little."]}, "run_times": {"this_property": ["r²SCAN single point with electric field gradients, 2 runs (17 atoms): 12 s (490 k-points) and 16 s (768 k-points) on 16 vCPUs (AMD EPYC).", "r²SCAN single point (17 atoms, 490 k-points): 17 s on 16 vCPUs (AMD EPYC).", "Together these used 12 vCPU-minutes."]}}